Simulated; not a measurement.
{"formula": "KSrHgI5", "space_group": "C2/c", "property": "electric field gradients and quadrupole couplings", "method": {"name": "r²SCAN+rVV10", "program": "dft", "known_error": "These runs use's own PAW data, which differ from the ground state's."}, "notes": ["The gradients are for atoms at rest. Vzz is the tensor's principal value of largest size. A coupling is the size of eQVzz/h, for the isotope's tabulated quadrupole moment Q (Stone, IAEA, INDC(NDS)-0833, 2021). A site's number counts its element's sites in the structure's order.", "Spin–orbit coupling is left out, which can move the gradients at and beside Hg and I. In our tests it moved some heavy elements' by next to nothing, and Bi's in Bi₂Se₃ by over half.", "We haven't compared a gradient at Hg with measurement, so the known error doesn't cover it.", "The remaining notes are on the crystal's structure and ground state.", "The gap of a halide in r²SCAN+rVV10 is typically 25 to 35% too narrow, by our tests.", "With spin–orbit coupling a gap in r²SCAN+rVV10 is usually too narrow, so it needn't be nearer the real one than the gap without."], "values": {"sites": {"K": {"Vzz_1e21_V_per_m2": 1.45, "asymmetry": 0.25, "isotope": "39K", "quadrupole_coupling_size_MHz": 2.12, "highest_NQR_line_MHz": 1.07}, "Sr": {"Vzz_1e21_V_per_m2": -4.12, "asymmetry": 0.26, "isotope": "87Sr", "quadrupole_coupling_size_MHz": 30.4, "highest_NQR_line_MHz": 5.04}, "Hg": {"Vzz_1e21_V_per_m2": -7.11, "asymmetry": 0.15, "Vzz_axis": "at 40° to its shortest bond (to I)", "isotope": "201Hg", "quadrupole_coupling_size_MHz": 66.5, "highest_NQR_line_MHz": 33.4}, "I1": {"Vzz_1e21_V_per_m2": -8.7, "asymmetry": 0.68, "isotope": "127I", "quadrupole_coupling_size_MHz": 145, "highest_NQR_line_MHz": 40.4}, "I2": {"Vzz_1e21_V_per_m2": 43.5, "asymmetry": 0.17, "isotope": "127I", "quadrupole_coupling_size_MHz": 723, "highest_NQR_line_MHz": 216}, "I3": {"Vzz_1e21_V_per_m2": 39.4, "asymmetry": 0.11, "isotope": "127I", "quadrupole_coupling_size_MHz": 655, "highest_NQR_line_MHz": 196}}}, "structure": {"cell": {"a": 10.375, "b": 13.513, "c": 11.316, "beta": 113.34}, "sites": [["K", "4e", 0, 0.3598, 0.25], ["Sr", "4a", 0, 0, 0], ["Hg", "4e", 0, 0.6803, 0.25], ["I", "4e", 0, 0.1033, 0.25], ["I", "8f", 0.1422, 0.2129, 0.6264], ["I", "8f", 0.1753, 0.439, 0.9594]], "relaxed_in": "r²SCAN+rVV10", "starting_structure": "a calculated one from the Alexandria database"}, "ground_state": {"method": "r²SCAN+rVV10", "program": "dft", "energy_above_hull_meV_per_atom": 52, "magnetic_order": "none"}, "run_times": {"this_property": ["r²SCAN+rVV10 single point with electric field gradients (16 atoms, 63 k-points): 3.3 min on 4 vCPUs (Intel Xeon)."]}}